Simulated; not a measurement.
{"formula": "MgTiTeO6", "space_group": "P-31c", "property": "band gap under pressure", "method": {"name": "r²SCAN, from cells of slightly less and more volume with the shape and atoms relaxed, at 0 K", "program": "dft", "known_error": "In our tests of r²SCAN on nine mostly stiff crystals without moments, the gap's dE/d ln V was on average 1.0 eV from the measured one and its dE/dP 7 meV per GPa, though a soft crystal's error per GPa can be many times that."}, "notes": ["The slopes leave out spin–orbit coupling, which can change them.", "The remaining notes are on the crystal's structure and ground state.", "In a wide-gap oxide of Ti, V, Nb, Ta, Mo or W, the gap in r²SCAN is typically 0 to 15% below the measured edge of absorption, by our tests."], "caution": "Some of these results are doubtful; see the notes after them.", "values": {"gap_slope_with_pressure_meV_per_GPa": 5.1, "gap_slope_with_log_volume_eV": -0.62, "least_direct_gap_slope_with_log_volume_eV": -0.76, "hydrostatic_bulk_modulus_GPa": 121}, "structure": {"cell": {"a": 5.071, "c": 9.041}, "sites": [["Mg", "2b", 0, 0, 0], ["Ti", "2c", "1/3", "2/3", 0.25], ["Te", "2d", "2/3", "1/3", 0.25], ["O", "12i", 0.0061, 0.3578, 0.6343]], "relaxed_in": "r²SCAN", "starting_structure": "a calculated one from the Alexandria database"}, "ground_state": {"method": "r²SCAN", "program": "dft", "energy_above_hull_meV_per_atom": 54, "band_gap_eV": 3.01, "band_gap_with_spin_orbit_eV": 3.01, "magnetic_order": "none"}, "notes_on_the_results": {"notes": ["With 2% less and more volume (steps of 0.02 in ln V), and the shape and atoms relaxed, the pressure changes by +2.55 and −2.30 GPa, which is a bulk modulus of 121 GPa. Each 1% of volume changes a by 0.20% and c by 0.60%.", "The r²SCAN gap changes by +11 meV when squeezed and by −14 meV when stretched, so dE/d ln V is −0.62 eV and dE/dP is 5.1 meV per GPa.", "The least direct gap changes by +13 meV when squeezed and by −17 meV when stretched, so its dE/d ln V is −0.76 eV and its dE/dP is 6.3 meV per GPa.", "A slope of under 1 eV in the volume is within the method's error, so even its sign is unsure.", "The remaining notes are on the crystal's structure and ground state.", "The crystal lies 54 meV per atom above another structure of this formula, one from our own calculations in space group P4_2nm."]}, "run_times": {"this_property": ["r²SCAN relaxation in a fixed cell, 5 runs (18 atoms, 256 k-points): from 7 s (1 step) to 14 s (3 steps) on 16 vCPUs (AMD EPYC), summing to 55 s.", "r²SCAN single point with band energies, 3 runs (18 atoms, 48 k-points, bands at 26 k-points): 12 to 14 s each on 4 vCPUs (AMD EPYC), summing to 39 s.", "Together these used 17 vCPU-minutes."]}}